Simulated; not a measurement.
{"material": "amorphous Ge₀.₅Si₀.₅O₁.₂₂N₀.₅₂ on 4H-SiC", "family": "amorphous insulators on GaN and silicon carbide", "design": {"channel": "4H-SiC", "host": "Si", "guest": "Ge", "share": 0.5, "nitrogen": 0.3}, "what": "one periodic stack of amorphous Ge₀.₅Si₀.₅O₁.₂₂N₀.₅₂ and 4H-SiC(0001), with two interfaces", "formula": "C120Ge20H24N24O56Si140", "method": "Quenched from the melt with the learned potential PET-MAD, and partly relaxed in r²SCAN with the channel's inner planes held. The barriers use this stack's line-up, HSE06 edges for the channel, and dielectric-dependent PBE0 edges for the vibrating glass. The channel is two mirrored halves, whose backs are capped with hydrogen and face each other across a gap.", "check_against_measurements": {"summary": "Barriers for holes were compared with 18 photoemission values from three groups, mostly of simple oxides on GaN. A change of insulator within one group's values was 0.63 eV off, against 1.03 eV for predicting no change, but among the metal oxides alone it was hardly better than predicting no change. Barriers for electrons failed the same check (1.6 eV off, no better than no change), and oxynitrides, the interface's own dipole and the other properties are unchecked.", "properties": {"barrier for holes": {"bar": "missed, with an error in a change of 0.63 eV, where 0.5 was allowed and predicting no change gives 1.03", "least_change_taken_as_resolved": "0.65 eV"}}, "failed": {"barrier for electrons": "an error in a change of 1.63 eV, against a bar of 0.50 and 1.60 for predicting no change"}}, "known_limit": "Against 12 measured cases on GaN and SiC, ten of this method's conduction edges were within about 0.8 eV, as often high as low. MgO's was about 3 eV too low, and that of an oxide of Al and Ti 1.5 eV too high. So a change in the barrier for electrons between insulators was no better than predicting none.", "caveats": ["By our own rule, a cell is partly crystallised if its cations' strongest Bragg peak is over half a perfect crystal's. Glassy ones have 0.15 to 0.4 of it, and some lie between.", "The hybrid's gaps of these glasses can miss those of real films by about 2 eV either way. Silica's is 9.9 eV against a measured 8.9 (Afanas'ev and Stesmans, 2000), and MgO's barriers on GaN are 2.3 eV for holes and 0.1 for electrons, against a measured 1.2 and 2.8 (Supardan and colleagues, 2019)."], "against_photoemission": "This very pair wasn't compared. In the check's SiO₂ on 4H-SiC, the insulator's conduction edge over the channel's valence edge is 0.13 eV above one group's measured value, and the barrier for holes is 0.88 eV above one group's measured value. Nitrogen moves the valence edge, and this design may miss by another amount.", "quench_ps": 13.8, "partly_crystallised": false, "strongest_bragg_peak_of_the_cations": 0.359, "barriers_ev": {"electrons": 0.655, "holes": 1.636}, "r2scan_gap_at_one_k_point_ev": 0.049, "largest_force_left_ev_angstrom": 0.232, "structure_from_learned_potential": {"lattice_angstrom": [[9.228, 5.328, 0.0], [-9.228, 5.328, 0.0], [0.0, 0.0, 46.857]], "sites_fractional": [["Si", 0.0019, 0.5051, 0.5807], ["Si", 0.1772, 0.8429, 0.5852], ["Si", 0.9969, 0.0009, 0.5822], ["Si", 0.165, 0.3371, 0.5839], ["Si", 0.3315, 0.6649, 0.584], ["Si", 0.3253, 0.1695, 0.589], ["Si", 0.509, 0.5062, 0.5859], ["Si", 0.661, 0.835, 0.5861], ["Si", 0.5031, 0.0059, 0.5835], ["Si", 0.678, 0.3405, 0.5869], ["Si", 0.8436, 0.6759, 0.5835], ["Si", 0.8369, 0.1691, 0.5838], ["C", 0.17, 0.6725, 0.5707], ["C", 0.3368, 0.0101, 0.5724], ["C", 0.1662, 0.1701, 0.5717], ["C", 0.3379, 0.5008, 0.5721], ["C", 0.4976, 0.8348, 0.5714], ["C", 0.5019, 0.3332, 0.5756], ["C", 0.6722, 0.6732, 0.5723], ["C", 0.8285, 0.9991, 0.5712], ["C", 0.6712, 0.1721, 0.5722], ["C", 0.8341, 0.5047, 0.5706], ["C", 0.0088, 0.8394, 0.5707], ["C", 0.0005, 0.3367, 0.5699], ["Si", 0.1677, 0.6684, 0.5305], ["Si", 0.3333, 0.0022, 0.5314], ["Si", 0.1675, 0.1674, 0.5311], ["Si", 0.3345, 0.5, 0.5312], ["Si", 0.4996, 0.8334, 0.531], ["Si", 0.4997, 0.3324, 0.5324], ["Si", 0.6674, 0.6681, 0.5314], ["Si", 0.8316, 0.9993, 0.5308], ["Si", 0.6675, 0.168, 0.5312], ["Si", 0.8325, 0.5003, 0.5305], ["Si", 0.0019, 0.8342, 0.5306], ["Si", 1.0, 0.3334, 0.5302], ["C", 0.1667, 0.5, 0.5178], ["C", 0.3333, 0.8333, 0.5178], ["C", 0.1667, 1.0, 0.5178], ["C", 0.3333, 0.3333, 0.5178], ["C", 0.5, 0.6667, 0.5178], ["C", 0.5, 0.1667, 0.5178], ["C", 0.6667, 0.5, 0.5178], ["C", 0.8333, 0.8333, 0.5178], ["C", 0.6667, 1.0, 0.5178], ["C", 0.8333, 0.3333, 0.5178], ["C", 0.0, 0.6667, 0.5178], ["C", 0.0, 0.1667, 0.5178], ["Si", 0.1667, 0.5, 0.4774], ["Si", 0.3333, 0.8333, 0.4774], ["Si", 0.1667, 1.0, 0.4774], ["Si", 0.3333, 0.3333, 0.4774], ["Si", 0.5, 0.6667, 0.4774], ["Si", 0.5, 0.1667, 0.4774], ["Si", 0.6667, 0.5, 0.4774], ["Si", 0.8333, 0.8333, 0.4774], ["Si", 0.6667, 1.0, 0.4774], ["Si", 0.8333, 0.3333, 0.4774], ["Si", 0.0, 0.6667, 0.4774], ["Si", 0.0, 0.1667, 0.4774], ["C", 0.1667, 0.6667, 0.4639], ["C", 0.3333, 0.0, 0.4639], ["C", 0.1667, 0.1667, 0.4639], ["C", 0.3333, 0.5, 0.4639], ["C", 0.5, 0.8333, 0.4639], ["C", 0.5, 0.3333, 0.4639], ["C", 0.6667, 0.6667, 0.4639], ["C", 0.8333, 0.0, 0.4639], ["C", 0.6667, 0.1667, 0.4639], ["C", 0.8333, 0.5, 0.4639], ["C", 0.0, 0.8333, 0.4639], ["C", 0.0, 0.3333, 0.4639], ["Si", 0.1667, 0.6667, 0.4236], ["Si", 0.3333, 0.0, 0.4236], ["Si", 0.1667, 0.1667, 0.4236], ["Si", 0.3333, 0.5, 0.4236], ["Si", 0.5, 0.8333, 0.4236], ["Si", 0.5, 0.3333, 0.4236], ["Si", 0.6667, 0.6667, 0.4236], ["Si", 0.8333, 0.0, 0.4236], ["Si", 0.6667, 0.1667, 0.4236], ["Si", 0.8333, 0.5, 0.4236], ["Si", 0.0, 0.8333, 0.4236], ["Si", 0.0, 0.3333, 0.4236], ["C", 1.0, 0.5, 0.4103], ["C", 0.1667, 0.8333, 0.4103], ["C", 0.0, 0.0, 0.4103], ["C", 0.1667, 0.3333, 0.4103], ["C", 0.3333, 0.6667, 0.4103], ["C", 0.3333, 0.1667, 0.4103], ["C", 0.5, 0.5, 0.4103], ["C", 0.6667, 0.8333, 0.4103], ["C", 0.5, 1.0, 0.4103], ["C", 0.6667, 0.3333, 0.4103], ["C", 0.8333, 0.6667, 0.4103], ["C", 0.8333, 0.1667, 0.4103], ["Si", 1.0, 0.5, 0.3699], ["Si", 0.1667, 0.8333, 0.3699], ["Si", 0.0, 0.0, 0.3699], ["Si", 0.1667, 0.3333, 0.3699], ["Si", 0.3333, 0.6667, 0.3699], ["Si", 0.3333, 0.1667, 0.3699], ["Si", 0.5, 0.5, 0.3699], ["Si", 0.6667, 0.8333, 0.3699], ["Si", 0.5, 1.0, 0.3699], ["Si", 0.6667, 0.3333, 0.3699], ["Si", 0.8333, 0.6667, 0.3699], ["Si", 0.8333, 0.1667, 0.3699], ["C", 0.1667, 0.6667, 0.3565], ["C", 0.3333, 0.0, 0.3565], ["C", 0.1667, 0.1667, 0.3565], ["C", 0.3333, 0.5, 0.3565], ["C", 0.5, 0.8333, 0.3565], ["C", 0.5, 0.3333, 0.3565], ["C", 0.6667, 0.6667, 0.3565], ["C", 0.8333, 0.0, 0.3565], ["C", 0.6667, 0.1667, 0.3565], ["C", 0.8333, 0.5, 0.3565], ["C", 0.0, 0.8333, 0.3565], ["C", 0.0, 0.3333, 0.3565], ["H", 0.1667, 0.6667, 0.3336], ["H", 0.3333, 0.0, 0.3336], ["H", 0.1667, 0.1667, 0.3336], ["H", 0.3333, 0.5, 0.3336], ["H", 0.5, 0.8333, 0.3336], ["H", 0.5, 0.3333, 0.3336], ["H", 0.6667, 0.6667, 0.3336], ["H", 0.8333, 0.0, 0.3336], ["H", 0.6667, 0.1667, 0.3336], ["H", 0.8333, 0.5, 0.3336], ["H", 0.0, 0.8333, 0.3336], ["H", 0.0, 0.3333, 0.3336], ["Si", 0.006, 0.5055, 0.0016], ["Si", 0.1688, 0.8345, 0.0003], ["Si", 0.0005, 0.005, 0.0008], ["Si", 0.1649, 0.3365, 0.9986], ["Si", 0.3384, 0.6746, 0.0019], ["Si", 0.3328, 0.1704, 0.0004], ["Si", 0.5049, 0.503, 0.0001], ["Si", 0.6719, 0.8439, 0.0003], ["Si", 0.5009, 0.0031, 0.0012], ["Si", 0.6685, 0.3356, 0.0022], ["Si", 0.8334, 0.6674, 0.0003], ["Si", 0.8381, 0.1757, 0.0001], ["C", 0.1709, 0.6715, 0.0147], ["C", 0.333, 0.0033, 0.0131], ["C", 0.1668, 0.1717, 0.0129], ["C", 0.3347, 0.5022, 0.0111], ["C", 0.5037, 0.8373, 0.0142], ["C", 0.5, 0.3352, 0.0141], ["C", 0.6687, 0.6726, 0.013], ["C", 0.8369, 0.0071, 0.0139], ["C", 0.6691, 0.1692, 0.0134], ["C", 0.8374, 0.5037, 0.0142], ["C", 0.0013, 0.8366, 0.0119], ["C", 0.0032, 0.3381, 0.0139], ["Si", 0.1673, 0.6675, 0.0546], ["Si", 0.3331, 0.0006, 0.0538], ["Si", 0.1664, 0.1679, 0.0538], ["Si", 0.3333, 0.4998, 0.0534], ["Si", 0.5008, 0.8338, 0.0543], ["Si", 0.4997, 0.3335, 0.0542], ["Si", 0.667, 0.6677, 0.0537], ["Si", 0.8338, 0.0013, 0.0541], ["Si", 0.6673, 0.167, 0.054], ["Si", 0.8341, 0.5007, 0.0543], ["Si", 0.0001, 0.8338, 0.0536], ["Si", 0.0006, 0.3337, 0.0541], ["C", 0.1667, 0.5, 0.0671], ["C", 0.3333, 0.8333, 0.0671], ["C", 0.1667, 1.0, 0.0671], ["C", 0.3333, 0.3333, 0.0671], ["C", 0.5, 0.6667, 0.0671], ["C", 0.5, 0.1667, 0.0671], ["C", 0.6667, 0.5, 0.0671], ["C", 0.8333, 0.8333, 0.0671], ["C", 0.6667, 1.0, 0.0671], ["C", 0.8333, 0.3333, 0.0671], ["C", 0.0, 0.6667, 0.0671], ["C", 0.0, 0.1667, 0.0671], ["Si", 0.1667, 0.5, 0.1075], ["Si", 0.3333, 0.8333, 0.1075], ["Si", 0.1667, 1.0, 0.1075], ["Si", 0.3333, 0.3333, 0.1075], ["Si", 0.5, 0.6667, 0.1075], ["Si", 0.5, 0.1667, 0.1075], ["Si", 0.6667, 0.5, 0.1075], ["Si", 0.8333, 0.8333, 0.1075], ["Si", 0.6667, 1.0, 0.1075], ["Si", 0.8333, 0.3333, 0.1075], ["Si", 0.0, 0.6667, 0.1075], ["Si", 0.0, 0.1667, 0.1075], ["C", 0.1667, 0.6667, 0.1209], ["C", 0.3333, 0.0, 0.1209], ["C", 0.1667, 0.1667, 0.1209], ["C", 0.3333, 0.5, 0.1209], ["C", 0.5, 0.8333, 0.1209], ["C", 0.5, 0.3333, 0.1209], ["C", 0.6667, 0.6667, 0.1209], ["C", 0.8333, 0.0, 0.1209], ["C", 0.6667, 0.1667, 0.1209], ["C", 0.8333, 0.5, 0.1209], ["C", 0.0, 0.8333, 0.1209], ["C", 0.0, 0.3333, 0.1209], ["Si", 0.1667, 0.6667, 0.1612], ["Si", 0.3333, 0.0, 0.1612], ["Si", 0.1667, 0.1667, 0.1612], ["Si", 0.3333, 0.5, 0.1612], ["Si", 0.5, 0.8333, 0.1612], ["Si", 0.5, 0.3333, 0.1612], ["Si", 0.6667, 0.6667, 0.1612], ["Si", 0.8333, 0.0, 0.1612], ["Si", 0.6667, 0.1667, 0.1612], ["Si", 0.8333, 0.5, 0.1612], ["Si", 0.0, 0.8333, 0.1612], ["Si", 0.0, 0.3333, 0.1612], ["C", 1.0, 0.5, 0.1745], ["C", 0.1667, 0.8333, 0.1745], ["C", 0.0, 0.0, 0.1745], ["C", 0.1667, 0.3333, 0.1745], ["C", 0.3333, 0.6667, 0.1745], ["C", 0.3333, 0.1667, 0.1745], ["C", 0.5, 0.5, 0.1745], ["C", 0.6667, 0.8333, 0.1745], ["C", 0.5, 1.0, 0.1745], ["C", 0.6667, 0.3333, 0.1745], ["C", 0.8333, 0.6667, 0.1745], ["C", 0.8333, 0.1667, 0.1745], ["Si", 1.0, 0.5, 0.2149], ["Si", 0.1667, 0.8333, 0.2149], ["Si", 0.0, 0.0, 0.2149], ["Si", 0.1667, 0.3333, 0.2149], ["Si", 0.3333, 0.6667, 0.2149], ["Si", 0.3333, 0.1667, 0.2149], ["Si", 0.5, 0.5, 0.2149], ["Si", 0.6667, 0.8333, 0.2149], ["Si", 0.5, 1.0, 0.2149], ["Si", 0.6667, 0.3333, 0.2149], ["Si", 0.8333, 0.6667, 0.2149], ["Si", 0.8333, 0.1667, 0.2149], ["C", 0.1667, 0.6667, 0.2284], ["C", 0.3333, 0.0, 0.2284], ["C", 0.1667, 0.1667, 0.2284], ["C", 0.3333, 0.5, 0.2284], ["C", 0.5, 0.8333, 0.2284], ["C", 0.5, 0.3333, 0.2284], ["C", 0.6667, 0.6667, 0.2284], ["C", 0.8333, 0.0, 0.2284], ["C", 0.6667, 0.1667, 0.2284], ["C", 0.8333, 0.5, 0.2284], ["C", 0.0, 0.8333, 0.2284], ["C", 0.0, 0.3333, 0.2284], ["H", 0.1667, 0.6667, 0.2512], ["H", 0.3333, 0.0, 0.2512], ["H", 0.1667, 0.1667, 0.2512], ["H", 0.3333, 0.5, 0.2512], ["H", 0.5, 0.8333, 0.2512], ["H", 0.5, 0.3333, 0.2512], ["H", 0.6667, 0.6667, 0.2512], ["H", 0.8333, 0.0, 0.2512], ["H", 0.6667, 0.1667, 0.2512], ["H", 0.8333, 0.5, 0.2512], ["H", 0.0, 0.8333, 0.2512], ["H", 0.0, 0.3333, 0.2512], ["O", 0.7999, 0.3268, 0.871], ["Si", 0.3748, 0.2062, 0.6603], ["Si", 0.5169, 0.1985, 0.7967], ["Si", 0.7295, 0.5709, 0.8935], ["Si", 0.9077, 0.7181, 0.6513], ["O", 0.506, 0.0094, 0.6187], ["O", 0.5125, 0.6606, 0.8597], ["N", 0.164, 0.1301, 0.8172], ["O", 0.6446, 0.2864, 0.8193], ["O", 0.1069, 0.341, 0.8193], ["O", 0.1411, 0.3312, 0.6185], ["Ge", 0.16, 0.6653, 0.6354], ["O", 0.0877, 0.5606, 0.8589], ["O", 0.3375, 0.7874, 0.8609], ["Si", 0.2333, 0.0244, 0.8333], ["Ge", 0.1975, 0.1689, 0.9386], ["Ge", 0.8843, 0.1599, 0.801], ["O", 0.0382, 0.4232, 0.7673], ["O", 0.3159, 0.0743, 0.7405], ["Si", 0.0161, 0.374, 0.7337], ["O", 0.218, 0.6502, 0.8091], ["N", 0.6858, 0.8828, 0.9634], ["O", 0.7467, 0.6153, 0.6639], ["N", 0.5016, 0.7758, 0.911], ["N", 0.3863, 0.8282, 0.6645], ["Ge", 0.0404, 0.638, 0.7026], ["N", 0.2415, 0.149, 0.6874], ["O", 0.991, 0.3821, 0.9141], ["N", 0.9089, 0.6238, 0.8889], ["O", 0.6008, 0.299, 0.726], ["N", 0.3136, 0.6475, 0.6211], ["Si", 0.7611, 0.3794, 0.712], ["N", 0.033, 0.1606, 0.6636], ["Ge", 0.4978, 0.1203, 0.7383], ["N", 0.4961, 0.9263, 0.9108], ["N", 0.1961, 0.8224, 0.7073], ["O", 0.3394, 0.6984, 0.9655], ["O", 0.1935, 0.89, 0.8998], ["O", 0.0995, 0.5194, 0.714], ["O", 0.9614, 0.9109, 0.881], ["Ge", 0.5207, 0.8661, 0.9461], ["O", 0.527, 0.4979, 0.9651], ["Si", 0.5772, 0.5371, 0.654], ["Ge", 0.1632, 0.2151, 0.8529], ["Ge", 0.0445, 0.8093, 0.8761], ["N", 0.998, 0.6204, 0.6626], ["O", 0.5622, 0.1174, 0.7725], ["N", 0.863, 0.1893, 0.9626], ["O", 0.9878, 0.0155, 0.9648], ["Si", 0.9977, 0.2543, 0.6388], ["N", 0.4474, 0.2932, 0.7781], ["O", 0.5336, 0.5232, 0.6206], ["Si", 0.1758, 0.671, 0.9516], ["Si", 0.1506, 0.251, 0.6911], ["O", 0.4212, 0.0835, 0.6644], ["O", 0.4365, 0.412, 0.8251], ["O", 0.244, 0.1039, 0.8643], ["Ge", 0.4186, 0.5726, 0.7022], ["O", 0.4934, 0.9926, 0.9667], ["O", 0.8528, 0.1764, 0.619], ["O", 0.261, 0.4208, 0.6866], ["O", 0.7257, 0.927, 0.8714], ["Ge", 0.4553, 0.4772, 0.8586], ["Si", 0.6085, 0.7707, 0.8849], ["Ge", 0.0943, 0.05, 0.645], ["Si", 0.9967, 0.0892, 0.743], ["O", 0.4959, 0.3711, 0.6655], ["N", 0.2079, 0.8498, 0.6233], ["O", 0.4957, 0.9888, 0.7157], ["O", 0.6335, 0.8262, 0.6214], ["O", 0.6693, 0.3502, 0.9676], ["N", 0.3019, 0.4331, 0.7764], ["O", 0.673, 0.4646, 0.9208], ["Si", 0.8898, 0.0107, 0.8837], ["O", 0.9751, 0.3632, 0.6591], ["O", 0.0321, 0.9718, 0.729], ["N", 0.5229, 0.5254, 0.7248], ["N", 0.8028, 0.7299, 0.8305], ["O", 0.3157, 0.1703, 0.9653], ["O", 0.2821, 0.3723, 0.8737], ["Ge", 0.6148, 0.2408, 0.8581], ["O", 0.8446, 0.3023, 0.7268], ["O", 0.0077, 0.8791, 0.6641], ["N", 0.0372, 0.5102, 0.9648], ["N", 0.2846, 0.1564, 0.6276], ["Ge", 0.1928, 0.9945, 0.7124], ["N", 0.0677, 0.2445, 0.7238], ["Si", 0.1937, 0.7053, 0.8402], ["O", 0.9927, 0.1616, 0.8677], ["Ge", 0.3027, 0.2957, 0.8002], ["O", 0.7371, 0.3495, 0.6783], ["O", 0.8118, 0.6402, 0.9655], ["O", 0.0077, 0.5189, 0.6161], ["Ge", 0.316, 0.8256, 0.8966], ["O", 0.8649, 0.5568, 0.7178], ["Ge", 0.4749, 0.7409, 0.6436], ["Si", 0.67, 0.4908, 0.9539], ["O", 0.1634, 0.8055, 0.9653], ["N", 0.9105, 0.0695, 0.7719], ["O", 0.7134, 0.3599, 0.6222], ["Ge", 0.1749, 0.479, 0.7938], ["O", 0.1998, 0.6674, 0.9182], ["N", 0.7615, 0.7537, 0.8112], ["O", 0.3806, 0.7059, 0.7156], ["O", 0.1467, 0.3306, 0.9615], ["Ge", 0.9519, 0.4732, 0.8847], ["Si", 0.0011, 0.3515, 0.9476], ["Ge", 0.45, 0.4349, 0.7557], ["O", 0.877, 0.6913, 0.6179], ["Ge", 0.8519, 0.4188, 0.6486], ["O", 0.9748, 0.9897, 0.6165], ["Si", 0.3707, 0.8387, 0.7015], ["Si", 0.8462, 0.0267, 0.9509], ["N", 0.5181, 0.6436, 0.6692], ["Si", 0.3764, 0.9519, 0.6416], ["O", 0.8763, 0.0412, 0.9174], ["O", 0.6112, 0.4661, 0.8692], ["O", 0.3794, 0.0681, 0.815], ["O", 0.7001, 0.7027, 0.9001], ["N", 0.1321, 0.8338, 0.84]]}, "structure_after_r2scan": {"lattice_angstrom": [[9.228, 5.328, 0.0], [-9.228, 5.328, 0.0], [0.0, 0.0, 46.857]], "sites_fractional": [["Si", 0.0003, 0.5022, 0.5823], ["Si", 0.1751, 0.8345, 0.5871], ["Si", 0.9937, 0.9958, 0.582], ["Si", 0.1606, 0.3336, 0.5841], ["Si", 0.3332, 0.6637, 0.5837], ["Si", 0.3207, 0.1634, 0.5888], ["Si", 0.5035, 0.5009, 0.5855], ["Si", 0.6603, 0.8322, 0.5861], ["Si", 0.5007, 0.0033, 0.5837], ["Si", 0.6747, 0.3373, 0.5867], ["Si", 0.8392, 0.6716, 0.5836], ["Si", 0.8336, 0.1652, 0.583], ["C", 0.1682, 0.6677, 0.5708], ["C", 0.3328, 0.0043, 0.5725], ["C", 0.1629, 0.1668, 0.5717], ["C", 0.3343, 0.4963, 0.5716], ["C", 0.4985, 0.8346, 0.571], ["C", 0.4987, 0.3294, 0.575], ["C", 0.6682, 0.6688, 0.5721], ["C", 0.8268, 0.9959, 0.5705], ["C", 0.6683, 0.1693, 0.5716], ["C", 0.8328, 0.502, 0.5707], ["C", 0.0066, 0.8347, 0.571], ["C", 0.9977, 0.3341, 0.5698], ["Si", 0.1671, 0.6676, 0.531], ["Si", 0.3323, 0.0009, 0.5318], ["Si", 0.1669, 0.1669, 0.5313], ["Si", 0.3335, 0.4988, 0.5313], ["Si", 0.5, 0.8336, 0.5311], ["Si", 0.4991, 0.3314, 0.5325], ["Si", 0.6669, 0.6674, 0.5315], ["Si", 0.831, 0.9985, 0.5308], ["Si", 0.667, 0.1676, 0.5312], ["Si", 0.8327, 0.4999, 0.5309], ["Si", 0.0022, 0.8333, 0.5311], ["Si", 0.9997, 0.3334, 0.5304], ["C", 0.1667, 0.5, 0.5178], ["C", 0.3333, 0.8333, 0.5178], ["C", 0.1667, 1.0, 0.5178], ["C", 0.3333, 0.3333, 0.5178], ["C", 0.5, 0.6667, 0.5178], ["C", 0.5, 0.1667, 0.5178], ["C", 0.6667, 0.5, 0.5178], ["C", 0.8333, 0.8333, 0.5178], ["C", 0.6667, 1.0, 0.5178], ["C", 0.8333, 0.3333, 0.5178], ["C", 0.0, 0.6667, 0.5178], ["C", 0.0, 0.1667, 0.5178], ["Si", 0.1667, 0.5, 0.4774], ["Si", 0.3333, 0.8333, 0.4774], ["Si", 0.1667, 1.0, 0.4774], ["Si", 0.3333, 0.3333, 0.4774], ["Si", 0.5, 0.6667, 0.4774], ["Si", 0.5, 0.1667, 0.4774], ["Si", 0.6667, 0.5, 0.4774], ["Si", 0.8333, 0.8333, 0.4774], ["Si", 0.6667, 1.0, 0.4774], ["Si", 0.8333, 0.3333, 0.4774], ["Si", 0.0, 0.6667, 0.4774], ["Si", 0.0, 0.1667, 0.4774], ["C", 0.1667, 0.6667, 0.4639], ["C", 0.3333, 0.0, 0.4639], ["C", 0.1667, 0.1667, 0.4639], ["C", 0.3333, 0.5, 0.4639], ["C", 0.5, 0.8333, 0.4639], ["C", 0.5, 0.3333, 0.4639], ["C", 0.6667, 0.6667, 0.4639], ["C", 0.8333, 0.0, 0.4639], ["C", 0.6667, 0.1667, 0.4639], ["C", 0.8333, 0.5, 0.4639], ["C", 0.0, 0.8333, 0.4639], ["C", 0.0, 0.3333, 0.4639], ["Si", 0.1667, 0.6667, 0.4236], ["Si", 0.3333, 0.0, 0.4236], ["Si", 0.1667, 0.1667, 0.4236], ["Si", 0.3333, 0.5, 0.4236], ["Si", 0.5, 0.8333, 0.4236], ["Si", 0.5, 0.3333, 0.4236], ["Si", 0.6667, 0.6667, 0.4236], ["Si", 0.8333, 0.0, 0.4236], ["Si", 0.6667, 0.1667, 0.4236], ["Si", 0.8333, 0.5, 0.4236], ["Si", 0.0, 0.8333, 0.4236], ["Si", 0.0, 0.3333, 0.4236], ["C", 1.0, 0.5, 0.4103], ["C", 0.1667, 0.8333, 0.4103], ["C", 0.0, 0.0, 0.4103], ["C", 0.1667, 0.3333, 0.4103], ["C", 0.3333, 0.6667, 0.4103], ["C", 0.3333, 0.1667, 0.4103], ["C", 0.5, 0.5, 0.4103], ["C", 0.6667, 0.8333, 0.4103], ["C", 0.5, 1.0, 0.4103], ["C", 0.6667, 0.3333, 0.4103], ["C", 0.8333, 0.6667, 0.4103], ["C", 0.8333, 0.1667, 0.4103], ["Si", 1.0, 0.5, 0.3699], ["Si", 0.1667, 0.8333, 0.3699], ["Si", 0.0, 0.0, 0.3699], ["Si", 0.1667, 0.3333, 0.3699], ["Si", 0.3333, 0.6667, 0.3699], ["Si", 0.3333, 0.1667, 0.3699], ["Si", 0.5, 0.5, 0.3699], ["Si", 0.6667, 0.8333, 0.3699], ["Si", 0.5, 1.0, 0.3699], ["Si", 0.6667, 0.3333, 0.3699], ["Si", 0.8333, 0.6667, 0.3699], ["Si", 0.8333, 0.1667, 0.3699], ["C", 0.1667, 0.6667, 0.3565], ["C", 0.3333, 0.0, 0.3565], ["C", 0.1667, 0.1667, 0.3565], ["C", 0.3333, 0.5, 0.3565], ["C", 0.5, 0.8333, 0.3565], ["C", 0.5, 0.3333, 0.3565], ["C", 0.6667, 0.6667, 0.3565], ["C", 0.8333, 0.0, 0.3565], ["C", 0.6667, 0.1667, 0.3565], ["C", 0.8333, 0.5, 0.3565], ["C", 0.0, 0.8333, 0.3565], ["C", 0.0, 0.3333, 0.3565], ["H", 0.1667, 0.6667, 0.3336], ["H", 0.3333, 0.0, 0.3336], ["H", 0.1667, 0.1667, 0.3336], ["H", 0.3333, 0.5, 0.3336], ["H", 0.5, 0.8333, 0.3336], ["H", 0.5, 0.3333, 0.3336], ["H", 0.6667, 0.6667, 0.3336], ["H", 0.8333, 0.0, 0.3336], ["H", 0.6667, 0.1667, 0.3336], ["H", 0.8333, 0.5, 0.3336], ["H", 0.0, 0.8333, 0.3336], ["H", 0.0, 0.3333, 0.3336], ["Si", 0.0026, 0.4996, 0.0015], ["Si", 0.1664, 0.8287, 0.9996], ["Si", 0.9985, 0.9996, 0.0011], ["Si", 0.1634, 0.3321, 0.9992], ["Si", 0.3365, 0.67, 0.0021], ["Si", 0.3311, 0.1663, 0.0003], ["Si", 0.5024, 0.4985, 0.0001], ["Si", 0.6687, 0.838, 0.0007], ["Si", 0.4989, 0.9989, 0.0005], ["Si", 0.6662, 0.3311, 0.0022], ["Si", 0.8302, 0.6618, 0.9997], ["Si", 0.8352, 0.1693, 0.0001], ["C", 0.1684, 0.6665, 0.0146], ["C", 0.3311, 0.9989, 0.0126], ["C", 0.1652, 0.1674, 0.013], ["C", 0.3334, 0.4986, 0.0114], ["C", 0.5014, 0.8338, 0.0143], ["C", 0.4981, 0.3313, 0.0142], ["C", 0.6668, 0.6682, 0.013], ["C", 0.8348, 0.0021, 0.0142], ["C", 0.667, 0.165, 0.0132], ["C", 0.8353, 0.4996, 0.0141], ["C", 0.9994, 0.8313, 0.0116], ["C", 0.0007, 0.333, 0.014], ["Si", 0.1669, 0.6668, 0.0544], ["Si", 0.3327, 0.9996, 0.0535], ["Si", 0.166, 0.1672, 0.0537], ["Si", 0.3329, 0.4991, 0.0534], ["Si", 0.5002, 0.8333, 0.0543], ["Si", 0.4993, 0.3327, 0.0541], ["Si", 0.6668, 0.6669, 0.0536], ["Si", 0.8335, 0.0005, 0.0542], ["Si", 0.6667, 0.1661, 0.0539], ["Si", 0.8338, 0.5002, 0.0541], ["Si", 0.9995, 0.8324, 0.0533], ["Si", 0.0001, 0.3327, 0.0541], ["C", 0.1667, 0.5, 0.0671], ["C", 0.3333, 0.8333, 0.0671], ["C", 0.1667, 1.0, 0.0671], ["C", 0.3333, 0.3333, 0.0671], ["C", 0.5, 0.6667, 0.0671], ["C", 0.5, 0.1667, 0.0671], ["C", 0.6667, 0.5, 0.0671], ["C", 0.8333, 0.8333, 0.0671], ["C", 0.6667, 1.0, 0.0671], ["C", 0.8333, 0.3333, 0.0671], ["C", 0.0, 0.6667, 0.0671], ["C", 0.0, 0.1667, 0.0671], ["Si", 0.1667, 0.5, 0.1075], ["Si", 0.3333, 0.8333, 0.1075], ["Si", 0.1667, 1.0, 0.1075], ["Si", 0.3333, 0.3333, 0.1075], ["Si", 0.5, 0.6667, 0.1075], ["Si", 0.5, 0.1667, 0.1075], ["Si", 0.6667, 0.5, 0.1075], ["Si", 0.8333, 0.8333, 0.1075], ["Si", 0.6667, 1.0, 0.1075], ["Si", 0.8333, 0.3333, 0.1075], ["Si", 0.0, 0.6667, 0.1075], ["Si", 0.0, 0.1667, 0.1075], ["C", 0.1667, 0.6667, 0.1209], ["C", 0.3333, 0.0, 0.1209], ["C", 0.1667, 0.1667, 0.1209], ["C", 0.3333, 0.5, 0.1209], ["C", 0.5, 0.8333, 0.1209], ["C", 0.5, 0.3333, 0.1209], ["C", 0.6667, 0.6667, 0.1209], ["C", 0.8333, 0.0, 0.1209], ["C", 0.6667, 0.1667, 0.1209], ["C", 0.8333, 0.5, 0.1209], ["C", 0.0, 0.8333, 0.1209], ["C", 0.0, 0.3333, 0.1209], ["Si", 0.1667, 0.6667, 0.1612], ["Si", 0.3333, 0.0, 0.1612], ["Si", 0.1667, 0.1667, 0.1612], ["Si", 0.3333, 0.5, 0.1612], ["Si", 0.5, 0.8333, 0.1612], ["Si", 0.5, 0.3333, 0.1612], ["Si", 0.6667, 0.6667, 0.1612], ["Si", 0.8333, 0.0, 0.1612], ["Si", 0.6667, 0.1667, 0.1612], ["Si", 0.8333, 0.5, 0.1612], ["Si", 0.0, 0.8333, 0.1612], ["Si", 0.0, 0.3333, 0.1612], ["C", 1.0, 0.5, 0.1745], ["C", 0.1667, 0.8333, 0.1745], ["C", 0.0, 0.0, 0.1745], ["C", 0.1667, 0.3333, 0.1745], ["C", 0.3333, 0.6667, 0.1745], ["C", 0.3333, 0.1667, 0.1745], ["C", 0.5, 0.5, 0.1745], ["C", 0.6667, 0.8333, 0.1745], ["C", 0.5, 1.0, 0.1745], ["C", 0.6667, 0.3333, 0.1745], ["C", 0.8333, 0.6667, 0.1745], ["C", 0.8333, 0.1667, 0.1745], ["Si", 1.0, 0.5, 0.2149], ["Si", 0.1667, 0.8333, 0.2149], ["Si", 0.0, 0.0, 0.2149], ["Si", 0.1667, 0.3333, 0.2149], ["Si", 0.3333, 0.6667, 0.2149], ["Si", 0.3333, 0.1667, 0.2149], ["Si", 0.5, 0.5, 0.2149], ["Si", 0.6667, 0.8333, 0.2149], ["Si", 0.5, 1.0, 0.2149], ["Si", 0.6667, 0.3333, 0.2149], ["Si", 0.8333, 0.6667, 0.2149], ["Si", 0.8333, 0.1667, 0.2149], ["C", 0.1667, 0.6667, 0.2284], ["C", 0.3333, 0.0, 0.2284], ["C", 0.1667, 0.1667, 0.2284], ["C", 0.3333, 0.5, 0.2284], ["C", 0.5, 0.8333, 0.2284], ["C", 0.5, 0.3333, 0.2284], ["C", 0.6667, 0.6667, 0.2284], ["C", 0.8333, 0.0, 0.2284], ["C", 0.6667, 0.1667, 0.2284], ["C", 0.8333, 0.5, 0.2284], ["C", 0.0, 0.8333, 0.2284], ["C", 0.0, 0.3333, 0.2284], ["H", 0.1667, 0.6667, 0.2512], ["H", 0.3333, 0.0, 0.2512], ["H", 0.1667, 0.1667, 0.2512], ["H", 0.3333, 0.5, 0.2512], ["H", 0.5, 0.8333, 0.2512], ["H", 0.5, 0.3333, 0.2512], ["H", 0.6667, 0.6667, 0.2512], ["H", 0.8333, 0.0, 0.2512], ["H", 0.6667, 0.1667, 0.2512], ["H", 0.8333, 0.5, 0.2512], ["H", 0.0, 0.8333, 0.2512], ["H", 0.0, 0.3333, 0.2512], ["O", 0.7909, 0.2908, 0.8696], ["Si", 0.36, 0.192, 0.6598], ["Si", 0.4943, 0.1681, 0.7966], ["Si", 0.7124, 0.5426, 0.8921], ["Si", 0.8851, 0.7051, 0.6515], ["O", 0.5044, 0.0129, 0.6185], ["O", 0.5018, 0.6426, 0.8611], ["N", 0.1577, 0.1078, 0.8237], ["O", 0.6195, 0.2493, 0.8204], ["O", 0.0347, 0.2991, 0.8158], ["O", 0.1312, 0.3275, 0.6186], ["Ge", 0.167, 0.6423, 0.6404], ["O", 0.0781, 0.5294, 0.8601], ["O", 0.3231, 0.758, 0.8604], ["Si", 0.2225, 0.9882, 0.8344], ["Ge", 0.1978, 0.1719, 0.9394], ["Ge", 0.8694, 0.1185, 0.8054], ["O", 0.0206, 0.4202, 0.7626], ["O", 0.3008, 0.0637, 0.7388], ["Si", 0.9917, 0.3538, 0.7302], ["O", 0.1959, 0.6089, 0.8092], ["N", 0.68, 0.874, 0.9641], ["O", 0.7219, 0.6132, 0.6632], ["N", 0.5024, 0.7623, 0.9121], ["N", 0.4109, 0.8399, 0.6647], ["Ge", 0.0181, 0.6188, 0.7003], ["N", 0.2203, 0.1283, 0.6859], ["O", 0.9805, 0.36, 0.9144], ["N", 0.8883, 0.5871, 0.887], ["O", 0.5823, 0.2838, 0.7271], ["N", 0.3282, 0.6532, 0.6194], ["Si", 0.7409, 0.3627, 0.7119], ["N", 0.0179, 0.1468, 0.6619], ["Ge", 0.4807, 0.1022, 0.7372], ["N", 0.4824, 0.9064, 0.9099], ["N", 0.1809, 0.8049, 0.7048], ["O", 0.3367, 0.6903, 0.9657], ["O", 0.1664, 0.8455, 0.9006], ["O", 0.0737, 0.4938, 0.7095], ["O", 0.9524, 0.8845, 0.8777], ["Ge", 0.5152, 0.8554, 0.9459], ["O", 0.5219, 0.4906, 0.9651], ["Si", 0.5552, 0.5217, 0.6538], ["Ge", 0.1737, 0.1739, 0.8611], ["Ge", 0.0253, 0.7718, 0.8754], ["N", 0.953, 0.6002, 0.6635], ["O", 0.543, 0.0973, 0.7716], ["N", 0.8601, 0.1777, 0.9625], ["O", 0.9838, 0.0061, 0.9654], ["Si", 0.9844, 0.246, 0.6383], ["N", 0.4258, 0.2716, 0.782], ["O", 0.5205, 0.5107, 0.6201], ["Si", 0.1722, 0.6584, 0.9516], ["Si", 0.1288, 0.23, 0.69], ["O", 0.4081, 0.0724, 0.6646], ["O", 0.3806, 0.4183, 0.8253], ["O", 0.2552, 0.0627, 0.867], ["Ge", 0.3925, 0.5514, 0.7016], ["O", 0.4926, 0.986, 0.966], ["O", 0.8441, 0.1662, 0.6177], ["O", 0.2407, 0.3987, 0.686], ["O", 0.7214, 0.909, 0.8715], ["Ge", 0.4443, 0.4597, 0.859], ["Si", 0.6039, 0.753, 0.8855], ["Ge", 0.0826, 0.0363, 0.6446], ["Si", 0.9899, 0.0756, 0.7433], ["O", 0.4781, 0.3571, 0.6656], ["N", 0.2077, 0.8355, 0.6243], ["O", 0.4792, 0.9675, 0.7167], ["O", 0.6391, 0.8242, 0.6214], ["O", 0.6657, 0.343, 0.9675], ["N", 0.2496, 0.3728, 0.7759], ["O", 0.6537, 0.4441, 0.9205], ["Si", 0.8839, 0.985, 0.8845], ["O", 0.9469, 0.3407, 0.6595], ["O", 0.0183, 0.9556, 0.7284], ["N", 0.4868, 0.4969, 0.726], ["N", 0.7781, 0.7083, 0.8225], ["O", 0.3151, 0.1669, 0.9653], ["O", 0.2924, 0.3362, 0.8795], ["Ge", 0.6071, 0.1839, 0.857], ["O", 0.8186, 0.2752, 0.7251], ["O", 0.9904, 0.8667, 0.6638], ["N", 0.0325, 0.4992, 0.9648], ["N", 0.2739, 0.1478, 0.627], ["Ge", 0.176, 0.9746, 0.7108], ["N", 0.0423, 0.2221, 0.7223], ["Si", 0.1784, 0.6698, 0.8398], ["O", 0.005, 0.143, 0.8732], ["Ge", 0.2764, 0.2657, 0.8027], ["O", 0.7133, 0.3342, 0.6783], ["O", 0.8052, 0.6304, 0.9648], ["O", 0.0034, 0.5111, 0.6172], ["Ge", 0.3012, 0.7979, 0.896], ["O", 0.8489, 0.5362, 0.7196], ["Ge", 0.4785, 0.7399, 0.6434], ["Si", 0.6625, 0.4808, 0.9535], ["O", 0.16, 0.7943, 0.9647], ["N", 0.926, 0.064, 0.7745], ["O", 0.7031, 0.3528, 0.6217], ["Ge", 0.1317, 0.4361, 0.7912], ["O", 0.1977, 0.6414, 0.9187], ["N", 0.7262, 0.6996, 0.802], ["O", 0.3567, 0.6853, 0.7148], ["O", 0.1449, 0.3242, 0.9618], ["Ge", 0.9361, 0.4404, 0.8841], ["Si", 0.996, 0.3399, 0.948], ["Ge", 0.4101, 0.3964, 0.7558], ["O", 0.8629, 0.6835, 0.6178], ["Ge", 0.8361, 0.4113, 0.6493], ["O", 0.9659, 0.9806, 0.6158], ["Si", 0.3581, 0.8227, 0.7], ["Si", 0.8412, 0.0129, 0.9515], ["N", 0.4927, 0.6229, 0.6691], ["Si", 0.3737, 0.9427, 0.6415], ["O", 0.8648, 0.0081, 0.9182], ["O", 0.5987, 0.4448, 0.8671], ["O", 0.3588, 0.0287, 0.8139], ["O", 0.6961, 0.6824, 0.8991], ["N", 0.1161, 0.7986, 0.8399]]}, "definitions": "The barrier for holes is the channel's valence edge less the insulator's, and that for electrons is the insulator's conduction edge less the channel's. By our own rule, the glass's valence edge passes over one filled level for every 20 anions, which in oxides usually puts it 0.2 to 0.7 eV under the highest, and with nitrogen can put it further. Its conduction edge passes over up to as many empty levels that are spread over fewer than ten atoms.", "run_times": ["r²SCAN and HSE06 on the channel's crystal (8 atoms): 8 s on 16 vCPUs (Intel Xeon).", "melt, quench and vibrations of the glass with PET-MAD, 6 runs (115 atoms): 1,892 to 2,692 s each on 4 vCPUs (AMD EPYC).", "r²SCAN relaxation of the glass in the DFT code, 4 runs (115 atoms): 152 to 1,312 s each on 16 vCPUs (AMD EPYC, Intel Xeon).", "levels of the glass in the DFT code, once with HSE06 and twice with dielectric-dependent PBE0, 4 runs (115 atoms): 278 to 734 s each on 16 vCPUs (AMD EPYC, Intel Xeon).", "r²SCAN relaxation of the glass in the DFT code, with no result, 2 runs: 545 to 793 s each on 16 vCPUs (AMD EPYC, Intel Xeon).", "melt and quench of the insulator on the channel with PET-MAD, 10 runs (288 atoms): 739 to 2,581 s each on 16 vCPUs (AMD EPYC, Intel Xeon).", "r²SCAN relaxation of the stack in the DFT code, 10 runs (384 atoms): 263 to 826 s each on 16 vCPUs (AMD EPYC, Intel Xeon)."]}